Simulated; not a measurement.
{"formula": "PbMg(BO3)2", "space_group": "R-3", "property": "relaxed structure and formation energy", "method": {"name": "r²SCAN", "program": "dft", "known_error": "On oxides and halides in our tests, it missed measured formation enthalpies by 0.07 eV per atom and volumes by 1% on average. Its competing phases and elements may have used any of our builds. Put on one zero, their energies agreed within 0.13 meV per atom in nine of ten, but about one magnetic run in fifty ended in another state."}, "notes": ["A learned potential took the relaxation's first steps, and DFT finished it. No distortion of lower symmetry was looked for, except any that an order of spins or orbitals brings, so the crystal may be unstable against one.", "The values with spin–orbit coupling rest on a further run, with no atom moved. All the others leave it out. In our tests on four compounds of Pb, formation energies lay 0.12 eV per atom below measured enthalpies on average without the coupling, and 0.03 below with it.", "The hull is built from a list of measured and predicted phases of these elements, in the same method. Most of those were relaxed by a learned potential and then loosely by DFT, which in a few left the potential's cell as it was.", "Without spin–orbit coupling, which lowers free atoms of Tl, Pb, Bi and Po, the cohesive energy is too high.", "The formation energy is relative to fcc Pb, hcp Mg, α-rhombohedral B and O₂ molecules.", "Our list of phases has no other structure of this formula, so none was compared.", "The gap in r²SCAN is typically 20 to 30% too narrow, by our tests."], "structure": {"cell": {"a": 4.799, "c": 15.261}, "sites": [["Pb", "3a", 0, 0, 0], ["Mg", "3b", 0, 0, 0.5], ["B", "6c", 0, 0, 0.2494], ["O", "18f", 0.0134, 0.2932, 0.249]], "relaxed_in": "r²SCAN", "before_relaxation": {"source": "a calculated one, made by putting other elements into a structure from the Materials Project or the Crystallography Open Database and relaxing it with the learned potential PET-OMat", "space_group": "R-3", "cell": {"a": 4.864, "c": 15.469}, "sites": [["Pb", "3a", 0, 0, 0], ["Mg", "3b", 0, 0, 0.5], ["B", "6c", 0, 0, 0.2496], ["O", "18f", 0.0148, 0.2922, 0.249]]}}, "values": {"formation_energy_eV_per_atom": -2.246, "energy_above_hull_meV_per_atom": 0, "cohesive_energy_eV_per_atom": 5.64, "band_gap_eV": 2.51, "gap_is_direct": false, "least_direct_gap_eV": 2.73, "density_g_per_cm3": 5.71, "volume_Å3_per_atom": 10.14, "magnetic_order": "none", "formation_energy_with_spin_orbit_eV_per_atom": -2.219, "band_gap_with_spin_orbit_eV": 2.53, "least_direct_gap_with_spin_orbit_eV": 2.75, "dimensions_of_bonding": 3, "is_polar": false, "nearest_neighbours_Å": {"B–O": 1.38, "Mg–O": 2.1, "Pb–O": 2.19}, "neighbours": {"Pb": "6 O at 2.19 Å [PbO₆ octahedron]", "Mg": "6 O at 2.10 Å [MgO₆ octahedron]", "B": "3 O at 1.38 Å", "O": "1 B at 1.38 Å, 1 Mg at 2.10 Å and 1 Pb at 2.19 Å"}, "shortest_distances_of_other_pairs_Å": {"Pb–Mg": 3.76}, "lowest_mixture_of_other_formulas": [{"formula": "Mg2B2O5", "space_group": "P2_1/c", "share_of_atoms": 0.45, "formation_energy_eV_per_atom": -2.85, "structure_is_from": "the Materials Project"}, {"formula": "PbB4O7", "space_group": "Pmn2_1", "share_of_atoms": 0.3, "formation_energy_eV_per_atom": -2.424, "structure_is_from": "the Materials Project"}, {"formula": "PbO2", "space_group": "P4_2/mnm", "share_of_atoms": 0.225, "formation_energy_eV_per_atom": -0.964, "structure_is_from": "the Materials Project"}, {"formula": "O2", "space_group": "C2/m", "share_of_atoms": 0.025, "formation_energy_eV_per_atom": -0.028, "structure_is_from": "the Materials Project"}], "energy_above_that_mixture_meV_per_atom": -18}, "notes_on_the_results": {"notes": ["Through its 6 O, Pb shares corners with 6 Mg and 6 B. Through its 6 O, Mg shares corners with 6 Pb and 6 B. Through its 3 O, B shares corners with 3 Pb and 3 Mg.", "The relaxed crystal is itself among the listed phases, one from OQMD.", "No moments survive from a start with parallel spins.", "The band gap is indirect, from a point near k = (0.2, 0.36, 0.02) to Γ. The least direct gap lies at Γ. Here k is in the reciprocal axes of the conventional cell."]}, "run_times": {"relaxation_and_ground_state": ["The learned potential PET-MAD, first guess at the structure, which DFT may not use (10 atoms): 11 s on 4 vCPUs (Intel Xeon).", "r²SCAN single point, 3 runs (10 atoms): from 4 s (4×4×4 k-mesh) to 8 s (432 k-points) on 4 vCPUs (AMD EPYC), summing to 18 s.", "r²SCAN relaxation (10 atoms, 100 k-points, 5 steps): 7 s on 4 vCPUs (AMD EPYC).", "r²SCAN single point with band energies, 4 runs (10 atoms, 100 k-points): from 4 s (bands at 19 k-points) to 6 s (bands at 139 k-points) on 4 vCPUs (AMD EPYC), summing to 20 s.", "r²SCAN+SOC single point with band energies (10 atoms, 4×4×4 k-mesh, bands at 9 k-points): 8 s on 4 vCPUs (AMD EPYC).", "Together these used 4.3 vCPU-minutes."]}}